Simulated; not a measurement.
{"formula": "Ca6MoO8", "space_group": "I4/mmm", "property": "magnetic ordering temperature, exchange couplings and magnons", "method": {"name": "r²SCAN+U (U = 2.7 eV on Mo) fit to collinear orders' energies, with a classical Monte Carlo", "program": "The DFT code and UppASD 6.0.2", "known_error": "On oxides and fluorides with a U it was mostly too low, and came within a quarter of the measured ordering temperature for 7 of 9 in our first test but only 1 of 11 in a second, where it gave 0.1 to 2 times the measured one, and it was far too high for a ferromagnetic iodide."}, "notes": ["The couplings are from the energies of collinear orders, with the relaxed crystal held. 9 runs were made, in cells of up to 60 atoms. The k-meshes have 12 to 36 points.", "The magnons are from linear spin-wave theory without anisotropy.", "The Curie–Weiss temperature is much rougher than an ordering temperature, and can have the wrong sign where couplings compete.", "A coupling's neighbours are the number of such pairs that an atom of its first site has, on average.", "With the same couplings, quantum spins S would have mean-field and Curie–Weiss temperatures (S + 1)/S times as large as these classical ones.", "With a U the couplings and magnons may still be too strong. Classical spins order too low, which can hide that in the temperature.", "The remaining notes are on the crystal's structure and ground state.", "The gap in r²SCAN+U may be too narrow, but a U on Mo or W can also open a gap in a crystal that is really a metal.", "r²SCAN+U can choose the wrong magnetic order, or give one to a crystal that really has none.", "With a U, an order of the d orbitals can distort a crystal far more than it really does."], "values": {"neel_temperature_K": 8.0, "mean_field_temperature_K": 11, "curie_weiss_temperature_K": -13, "model_keeps_the_order": true, "magnon_bandwidth_meV": 3.1, "fastest_magnon_speed_km_per_s": 2.2, "slowest_magnon_speed_km_per_s": 1.4, "mean_spins_with_what_they_induce_μB": {"Mo": 2.0}, "chief_couplings": [{"pair": "Mo–Mo", "distance_Å": 6.68, "neighbours": 4, "spins": "parallel", "J_meV": -0.08}, {"pair": "Mo–Mo", "distance_Å": 6.71, "neighbours": 8, "spins": "opposed", "J_meV": -0.39}]}, "structure": {"cell": {"a": 6.682, "c": 9.524}, "sites": [["Ca", "4c", 0, 0.5, 0], ["Ca", "8f", 0.25, 0.25, 0.25], ["Mo", "2a", 0, 0, 0], ["O", "4d", 0, 0.5, 0.25], ["O", "4e", 0, 0, 0.225], ["O", "8h", 0.2166, 0.2166, 0]], "relaxed_in": "r²SCAN+U (U = 2.7 eV on Mo)", "starting_structure": "a calculated one from the Alexandria database"}, "ground_state": {"method": "r²SCAN+U", "program": "dft", "energy_above_hull_meV_per_atom": 9, "magnetic_order": "antiferromagnetic"}, "notes_on_the_results": {"notes": ["They are fitted to E = −Σ J e·e over pairs of unit vectors, so a positive J favours parallel spins. There are 2 couplings, out to 6.7 Å, which take in those of longer bonds. The fit misses the energies by 0.00 meV per spin, where those energies span 3.1 meV per spin.", "All of one atom's couplings add up to: Mo +2.77 meV. In such a sum each counts as positive where it favours this order. In the model, parallel spins lie 3.1 meV per spin above this order, with the structure held.", "In the model this order is stable against every small turn, so no spiral, canting or other order lies lower.", "The remaining notes are on the crystal's structure and ground state.", "The crystal's structure is within 0.1 Å of space group Fm-3m.", "The crystal's relaxation began in space group Fm-3m with 15 atoms in the primitive cell, and didn't keep that symmetry."]}, "run_times": {"this_property": ["r²SCAN+U single point, 2 runs (30 atoms, 36 k-points, spin-polarised): 23 to 34 s each on 4 vCPUs (AMD EPYC).", "r²SCAN+U single point, 7 runs (60 atoms, spin-polarised): from 16 s (12 k-points) to 28 s (3×3×3 k-mesh) on 16 vCPUs (AMD EPYC), summing to 2.8 min.", "UppASD, classical Heisenberg Monte Carlo temperature scan with the model's ground state and spin waves (2 spins and 12 couplings per cell, supercells of some thousands of spins): 27 s on 16 vCPUs (AMD EPYC).", "Together these used 56 vCPU-minutes."]}}